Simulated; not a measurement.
{"formula": "Sr2SnS4", "space_group": "Ama2", "property": "electronic permittivity and Born charges", "method": {"name": "HSE06 perturbation theory, with the ions held, on the structure from r²SCAN+rVV10", "program": "dft", "known_error": "In our tests of HSE06 on 19 crystals without moments, the electronic permittivity was typically 2% from the measured one, and at worst 35% too low."}, "notes": ["Those differ slightly, which adds to the error of any difference between the runs, and can by itself fail a check.", "The indices and the reflectance, at normal incidence, hold well below the gap and above the vibrations, and the polarisability is by Clausius and Mossotti's relation. A single permittivity is a mean over directions, and the single index and the reflectance follow from the mean electronic permittivity. The principal indices are listed lowest first, and the birefringence is their spread.", "Tensors have x along a and y in the plane of a and b, and a Born tensor is that of the atom at its site's listed position, with a row for each direction of the field. An element's sites are numbered in the structure's order.", "The structure's stability wasn't tested in HSE06.", "The values leave out spin–orbit coupling.", "The remaining notes are on the crystal's structure and ground state.", "The gap in r²SCAN+rVV10 is typically 20 to 30% too narrow, by our tests."], "caution": "Some of these results are doubtful; see the notes after them.", "values": {"electronic_permittivity": 4.67, "refractive_index": 2.16, "principal_refractive_indices": [2.125, 2.157, 2.201], "birefringence": 0.076, "reflectance_below_the_gap": 0.135, "electronic_polarisability_Å3_per_formula_unit": 24.6, "electronic_permittivity_tensor": [[4.65, 0, 0], [0, 4.51, 0], [0, 0, 4.85]], "born_charges_e": [{"site": "Sr1", "mean": 2.51, "tensor": [[2.74, 0.32, 0], [0.16, 2.56, 0], [0, 0, 2.24]]}, {"site": "Sr2", "mean": 2.53, "tensor": [[2.3, 0, 0], [0, 2.25, 0.23], [0, -0.11, 3.05]]}, {"site": "Sn", "mean": 3.02, "tensor": [[2.98, 0, 0], [0, 2.91, -0.05], [0, -0.19, 3.15]]}, {"site": "S1", "mean": -2.13, "tensor": [[-1.89, 0, 0], [0, -2.23, 0.1], [0, 0.06, -2.28]]}, {"site": "S2", "mean": -1.96, "tensor": [[-1.67, 0, 0], [0, -2.26, 0.23], [0, 0.17, -1.95]]}, {"site": "S3", "mean": -1.98, "tensor": [[-2.23, -0.06, 0.14], [0, -1.62, -0.23], [0.09, -0.15, -2.11]]}]}, "structure": {"cell": {"a": 9.981, "b": 10.312, "c": 7.269}, "sites": [["Sr", "4a", 0, 0, 0], ["Sr", "4b", 0.25, 0.1912, 0.4607], ["Sn", "4b", 0.25, 0.2773, 0.9725], ["S", "4b", 0.25, 0.0701, 0.8145], ["S", "4b", 0.25, 0.4396, 0.7378], ["S", "8c", 0.0546, 0.2742, 0.1646]], "relaxed_in": "r²SCAN+rVV10", "starting_structure": "a measured one from the Crystallography Open Database"}, "ground_state": {"method": "r²SCAN+rVV10", "program": "dft", "energy_above_hull_meV_per_atom": 20, "magnetic_order": "none"}, "notes_on_the_results": {"notes": ["The field's k-mesh was a little too coarse. So HSE06's response is corrected by two thirds of the change that r²SCAN shows from that mesh to a converged one, since HSE06's electronic permittivity changed by about that share in our tests. Uncorrected, the mean electronic permittivity is 4.55."]}, "run_times": {"this_property": ["HSE06 single point (14 atoms, 8 k-points): 9 s on 16 vCPUs (AMD EPYC).", "HSE06 DFPT permittivity and Born charges with their ground state (14 atoms, 8 k-points): 11 min on 16 vCPUs (AMD EPYC).", "r²SCAN DFPT permittivity and Born charges with their ground state (14 atoms, 8 k-points): 4.5 min on 4 vCPUs (Intel Xeon).", "r²SCAN DFPT permittivity and Born charges with their ground state (14 atoms, 32 k-points, 32-point k-mesh for the density and further k-points of its own for the field's response): 15 s on 16 vCPUs (AMD EPYC).", "Together these used 3.2 vCPU-hours."]}}